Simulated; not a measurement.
{"formula": "NaLi2TiF8", "space_group": "P2/m", "property": "band gap", "method": {"name": "HSE06, without phonons or spin–orbit coupling", "program": "dft", "known_error": "We have no test on such magnets, and in our tests on 44 magnetic insulators of 3d metals HSE06 missed the measured gap by 0.7 eV on average."}, "notes": ["The least direct gap is taken within one spin.", "Coordinates of k are in the reciprocal axes of the conventional cell.", "The remaining notes are on the crystal's structure and ground state.", "r²SCAN can choose the wrong magnetic order, or give one to a crystal that really has none."], "caution": "The crystal's structure or ground state is in some doubt; see the notes after the results.", "values": {"band_gap_eV": 4.12, "gap_type": "indirect", "valence_top_at": "Γ", "conduction_bottom_at": "zone-boundary point k = (0.5, 0, 0)", "least_direct_gap_eV": 4.19, "least_direct_gap_at": "zone-boundary point k = (0.5, 0, 0)", "sizes_of_the_largest_moments_within_atomic_spheres_μB": {"F": 0.48}}, "structure": {"cell": {"a": 4.591, "b": 6.499, "c": 4.663, "beta": 90.1}, "sites": [["Na", "1a", 0, 0, 0], ["Li", "2l", 0.5, 0.2731, 0.5], ["Ti", "1b", 0, 0.5, 0], ["F", "2m", 0.3362, 0, 0.3698], ["F", "2n", 0.278, 0.5, 0.2958], ["F", "4o", 0.2057, 0.2908, 0.8133]], "relaxed_in": "r²SCAN", "starting_structure": "a calculated one from the Alexandria database"}, "ground_state": {"method": "r²SCAN", "program": "dft", "energy_above_hull_meV_per_atom": 42, "band_gap_eV": 2.15, "magnetic_order": "ferromagnetic", "kind_of_order_is_decided_in_this_method": false}, "notes_on_the_results": {"notes": ["Both edges belong to the minority spin.", "The remaining notes are on the crystal's structure and ground state.", "The magnetic order is undecided, since the lowest states are too close to rank with confidence.", "The gap depends on the order: in r²SCAN and on the same k-points, another state, with opposed spins and no net moment, has a gap that is 0.08 eV wider."]}, "run_times": {"this_property": ["HSE06 single point with band energies (12 atoms, 60 k-points, bands at 6 k-points, spin-polarised): 27 s on 16 vCPUs (Intel Xeon)."]}}